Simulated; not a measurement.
{"formula": "ZnMnTi2O6", "space_group": "R3", "property": "magnetic ordering temperature, exchange couplings and magnons", "method": {"name": "r²SCAN+U (U = 1.7 eV on Mn and 1.4 eV on Ti) fit to collinear orders' energies, with a classical Monte Carlo", "program": "The DFT code and UppASD 6.0.2", "known_error": "On oxides and fluorides with a U it was mostly too low, and came within a quarter of the measured ordering temperature for 7 of 9 in our first test but only 1 of 11 in a second, where it gave 0.1 to 2 times the measured one, and it was far too high for a ferromagnetic iodide."}, "notes": ["These values belong to the calculated collinear order, which may well not be the real one, and another order would have others.", "The couplings are from the energies of collinear orders, with the relaxed crystal held. 18 runs were made, in cells of up to 40 atoms. The k-meshes have 24 to 49 points.", "The model leaves out anisotropy, which can hold a collinear order against a small gain.", "The Curie–Weiss temperature is much rougher than an ordering temperature, and can have the wrong sign where couplings compete.", "A coupling's neighbours are the number of such pairs that an atom of its first site has, on average.", "With the same couplings, quantum spins S would have mean-field and Curie–Weiss temperatures (S + 1)/S times as large as these classical ones.", "With a U the couplings and magnons may still be too strong. Classical spins order too low, which can hide that in the temperature.", "The remaining notes are on the crystal's structure and ground state.", "In our tests on oxides of divalent Mn or Ni, the gap in r²SCAN with a U was mostly too narrow, by up to 1.8 eV.", "r²SCAN+U can choose the wrong magnetic order, or give one to a crystal that really has none."], "caution": "Some of these results are doubtful; see the notes after them.", "values": {"neel_temperature_K": null, "mean_field_temperature_K": null, "curie_weiss_temperature_K": -12, "model_keeps_the_order": false, "magnon_bandwidth_meV": null, "mean_spins_with_what_they_induce_μB": {"Mn": 5.0}, "chief_couplings": [{"pair": "Mn–Mn", "distance_Å": 5.12, "neighbours": 6, "spins": "67% opposed", "J_meV": -0.21}, {"pair": "Mn–Mn", "distance_Å": 5.54, "neighbours": 6, "spins": "67% opposed", "J_meV": -0.27}, {"pair": "Mn–Mn", "distance_Å": 7.54, "neighbours": 6, "spins": "parallel", "J_meV": -0.05}, {"pair": "Mn–Mn", "distance_Å": 9.11, "neighbours": 6, "spins": "67% opposed", "J_meV": 0.0}]}, "structure": {"cell": {"a": 5.115, "c": 14.069}, "sites": [["Zn", "3a", 0, 0, 0], ["Mn", "3a", 0, 0, 0.2786], ["Ti", "3a", 0, 0, 0.4914], ["Ti", "3a", 0, 0, 0.7855], ["O", "9b", 0.0153, 0.6481, 0.0602], ["O", "9b", 0.0479, 0.3501, 0.5499]], "relaxed_in": "r²SCAN+U (U = 1.7 eV on Mn and 1.4 eV on Ti)", "starting_structure": "a calculated one from the Materials Project"}, "ground_state": {"method": "r²SCAN+U", "program": "dft", "energy_above_hull_meV_per_atom": 9, "magnetic_order": "antiferromagnetic"}, "notes_on_the_results": {"notes": ["They are fitted to E = −Σ J e·e over pairs of unit vectors, so a positive J favours parallel spins. There are 6 couplings, out to 9.1 Å, which take in those of longer bonds. Of the couplings, 2 are too small to tell from none, and taken as none. The fit misses the energies by 0.00 meV per spin, where those energies span 1.9 meV per spin.", "All of one atom's couplings add up to: Mn +0.63 meV. In such a sum each counts as positive where it favours this order. In the model, parallel spins lie 1.9 meV per spin above this order, with the structure held.", "Cooled in UppASD, the model ends in a spiral or canted state, 0.13 meV per spin below this order. That gain is 28.7% of the cooled state's energy. In that state the Mn–Mn pairs at 5.12 Å that are opposed in this order have a mean cosine of +0.31, and the Mn–Mn pairs at 5.54 Å that are parallel in this order have a mean cosine of −1.00.", "In a classical Monte Carlo (UppASD) the cooled state orders at 1.1 K, against 3.4 K in mean field. Since that state isn't the collinear order that was calculated, neither of its temperatures is given as a value."]}, "run_times": {"this_property": ["r²SCAN+U single point, 16 runs (spin-polarised): from 11 s (20 atoms, 48 k-points) to 46 s (40 atoms, 24 k-points) on 16 vCPUs (AMD EPYC), summing to 6.0 min.", "r²SCAN+U single point, 2 runs (20 atoms, 49 k-points, spin-polarised): 14 to 17 s each on 4 vCPUs (AMD EPYC).", "UppASD, classical Heisenberg Monte Carlo temperature scan with the model's ground state (2 spins and 24 couplings per cell, supercells of some thousands of spins): 30 s on 16 vCPUs (AMD EPYC).", "Together these used 1.8 vCPU-hours."]}}